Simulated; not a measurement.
{"material": "amorphous Mg₀.₈Si₀.₂O₀.₈₇N₀.₂₂ on GaN", "family": "amorphous insulators on GaN and silicon carbide", "design": {"channel": "GaN", "host": "Mg", "guest": "Si", "share": 0.2, "nitrogen": 0.2}, "what": "one periodic stack of amorphous Mg₀.₈Si₀.₂O₀.₈₇N₀.₂₂ and GaN(0001), with two interfaces", "formula": "Ga120Mg53H18N136O64Si13", "method": "Quenched from the melt with the learned potential PET-MAD, and partly relaxed in r²SCAN with the channel's inner planes held. The barriers use this stack's line-up, HSE06 edges for the channel, and dielectric-dependent PBE0 edges for the vibrating glass. The channel is two mirrored halves, whose backs are capped with hydrogen and face each other across a gap.", "check_against_measurements": {"summary": "Barriers for holes were compared with 18 photoemission values from three groups, mostly of simple oxides on GaN. A change of insulator within one group's values was 0.63 eV off, against 1.03 eV for predicting no change, but among the metal oxides alone it was hardly better than predicting no change. Barriers for electrons failed the same check (1.6 eV off, no better than no change), and oxynitrides, the interface's own dipole and the other properties are unchecked.", "properties": {"barrier for holes": {"bar": "missed, with an error in a change of 0.63 eV, where 0.5 was allowed and predicting no change gives 1.03", "least_change_taken_as_resolved": "0.65 eV"}}, "failed": {"barrier for electrons": "an error in a change of 1.63 eV, against a bar of 0.50 and 1.60 for predicting no change"}}, "known_limit": "Against 12 measured cases on GaN and SiC, ten of this method's conduction edges were within about 0.8 eV, as often high as low. MgO's was about 3 eV too low, and that of an oxide of Al and Ti 1.5 eV too high. So a change in the barrier for electrons between insulators was no better than predicting none.", "caveats": ["By our own rule, a cell is partly crystallised if its cations' strongest Bragg peak is over half a perfect crystal's. Glassy ones have 0.15 to 0.4 of it, and some lie between.", "The hybrid's gaps of these glasses can miss those of real films by about 2 eV either way. Silica's is 9.9 eV against a measured 8.9 (Afanas'ev and Stesmans, 2000), and MgO's barriers on GaN are 2.3 eV for holes and 0.1 for electrons, against a measured 1.2 and 2.8 (Supardan and colleagues, 2019)."], "why_null": "On GaN, this method put the conduction edge about 3 eV too low for MgO, and 1.5 eV too high for an oxide of Al and Ti, so it gives no barrier for electrons for insulators like those.", "against_photoemission": "This very pair wasn't compared. In the check's MgO on GaN, the insulator's conduction edge over the channel's valence edge is 2.91 eV below one group's measured value, and the barrier for holes is 1.12 eV above one group's measured value. Nitrogen moves the valence edge, and this design may miss by another amount.", "quench_ps": 13.8, "partly_crystallised": false, "strongest_bragg_peak_of_the_cations": 0.252, "barriers_ev": {"electrons": null, "holes": 1.221}, "r2scan_gap_at_one_k_point_ev": 2.041, "largest_force_left_ev_angstrom": 0.057, "structure_from_learned_potential": {"lattice_angstrom": [[9.567, 5.524, 0.0], [-9.567, 5.524, 0.0], [0.0, 0.0, 47.636]], "sites_fractional": [["Ga", 0.0007, 0.5014, 0.589], ["Ga", 0.1653, 0.8297, 0.5929], ["Ga", 0.0, 0.9951, 0.5851], ["Ga", 0.1591, 0.3281, 0.5889], ["Ga", 0.3302, 0.6628, 0.5912], ["Ga", 0.327, 0.1616, 0.5898], ["Ga", 0.4968, 0.4947, 0.5943], ["Ga", 0.6669, 0.8331, 0.5883], ["Ga", 0.5008, 0.9956, 0.5915], ["Ga", 0.6649, 0.3285, 0.5862], ["Ga", 0.829, 0.6582, 0.5879], ["Ga", 0.8288, 0.1627, 0.5847], ["N", 0.1671, 0.6665, 0.5759], ["N", 0.3336, 0.9972, 0.5773], ["N", 0.1644, 0.1647, 0.5749], ["N", 0.3311, 0.4948, 0.5772], ["N", 0.4984, 0.8288, 0.5766], ["N", 0.4943, 0.3304, 0.5763], ["N", 0.6613, 0.6621, 0.5769], ["N", 0.832, 0.9956, 0.5737], ["N", 0.6609, 0.1584, 0.5743], ["N", 0.8337, 0.4968, 0.5742], ["N", 0.9976, 0.8269, 0.5753], ["N", 0.9965, 0.3324, 0.5749], ["Ga", 0.1673, 0.6673, 0.5353], ["Ga", 0.3334, 0.9992, 0.5358], ["Ga", 0.1676, 0.1675, 0.534], ["Ga", 0.3342, 0.5001, 0.5359], ["Ga", 0.4991, 0.8326, 0.5352], ["Ga", 0.4983, 0.3337, 0.5352], ["Ga", 0.665, 0.6651, 0.5352], ["Ga", 0.8327, 0.9986, 0.5332], ["Ga", 0.6645, 0.1648, 0.5338], ["Ga", 0.8341, 0.4998, 0.5339], ["Ga", 0.0005, 0.8315, 0.5345], ["Ga", 0.0006, 0.3345, 0.5341], ["N", 0.0, 0.5, 0.521], ["N", 0.1667, 0.8333, 0.521], ["N", 0.0, 0.0, 0.521], ["N", 0.1667, 0.3333, 0.521], ["N", 0.3333, 0.6667, 0.521], ["N", 0.3333, 0.1667, 0.521], ["N", 0.5, 0.5, 0.521], ["N", 0.6667, 0.8333, 0.521], ["N", 0.5, 0.0, 0.521], ["N", 0.6667, 0.3333, 0.521], ["N", 0.8333, 0.6667, 0.521], ["N", 0.8333, 0.1667, 0.521], ["Ga", 0.0, 0.5, 0.48], ["Ga", 0.1667, 0.8333, 0.48], ["Ga", 0.0, 0.0, 0.48], ["Ga", 0.1667, 0.3333, 0.48], ["Ga", 0.3333, 0.6667, 0.48], ["Ga", 0.3333, 0.1667, 0.48], ["Ga", 0.5, 0.5, 0.48], ["Ga", 0.6667, 0.8333, 0.48], ["Ga", 0.5, 0.0, 0.48], ["Ga", 0.6667, 0.3333, 0.48], ["Ga", 0.8333, 0.6667, 0.48], ["Ga", 0.8333, 0.1667, 0.48], ["N", 0.1667, 0.6667, 0.4665], ["N", 0.3333, 1.0, 0.4665], ["N", 0.1667, 0.1667, 0.4665], ["N", 0.3333, 0.5, 0.4665], ["N", 0.5, 0.8333, 0.4665], ["N", 0.5, 0.3333, 0.4665], ["N", 0.6667, 0.6667, 0.4665], ["N", 0.8333, 1.0, 0.4665], ["N", 0.6667, 0.1667, 0.4665], ["N", 0.8333, 0.5, 0.4665], ["N", 0.0, 0.8333, 0.4665], ["N", 1.0, 0.3333, 0.4665], ["Ga", 0.1667, 0.6667, 0.4254], ["Ga", 0.3333, 1.0, 0.4254], ["Ga", 0.1667, 0.1667, 0.4254], ["Ga", 0.3333, 0.5, 0.4254], ["Ga", 0.5, 0.8333, 0.4254], ["Ga", 0.5, 0.3333, 0.4254], ["Ga", 0.6667, 0.6667, 0.4254], ["Ga", 0.8333, 1.0, 0.4254], ["Ga", 0.6667, 0.1667, 0.4254], ["Ga", 0.8333, 0.5, 0.4254], ["Ga", 0.0, 0.8333, 0.4254], ["Ga", 1.0, 0.3333, 0.4254], ["N", 0.0, 0.5, 0.412], ["N", 0.1667, 0.8333, 0.412], ["N", 0.0, 0.0, 0.412], ["N", 0.1667, 0.3333, 0.412], ["N", 0.3333, 0.6667, 0.412], ["N", 0.3333, 0.1667, 0.412], ["N", 0.5, 0.5, 0.412], ["N", 0.6667, 0.8333, 0.412], ["N", 0.5, 0.0, 0.412], ["N", 0.6667, 0.3333, 0.412], ["N", 0.8333, 0.6667, 0.412], ["N", 0.8333, 0.1667, 0.412], ["Ga", 0.0, 0.5, 0.3709], ["Ga", 0.1667, 0.8333, 0.3709], ["Ga", 0.0, 0.0, 0.3709], ["Ga", 0.1667, 0.3333, 0.3709], ["Ga", 0.3333, 0.6667, 0.3709], ["Ga", 0.3333, 0.1667, 0.3709], ["Ga", 0.5, 0.5, 0.3709], ["Ga", 0.6667, 0.8333, 0.3709], ["Ga", 0.5, 0.0, 0.3709], ["Ga", 0.6667, 0.3333, 0.3709], ["Ga", 0.8333, 0.6667, 0.3709], ["Ga", 0.8333, 0.1667, 0.3709], ["N", 0.1667, 0.6667, 0.3575], ["N", 0.3333, 1.0, 0.3575], ["N", 0.1667, 0.1667, 0.3575], ["N", 0.3333, 0.5, 0.3575], ["N", 0.5, 0.8333, 0.3575], ["N", 0.5, 0.3333, 0.3575], ["N", 0.6667, 0.6667, 0.3575], ["N", 0.8333, 1.0, 0.3575], ["N", 0.6667, 0.1667, 0.3575], ["N", 0.8333, 0.5, 0.3575], ["N", 0.0, 0.8333, 0.3575], ["N", 1.0, 0.3333, 0.3575], ["H", 0.3333, 1.0, 0.3361], ["H", 0.1667, 0.1667, 0.3361], ["H", 0.3333, 0.5, 0.3361], ["H", 0.5, 0.8333, 0.3361], ["H", 0.6667, 0.6667, 0.3361], ["H", 0.6667, 0.1667, 0.3361], ["H", 0.8333, 0.5, 0.3361], ["H", 0.0, 0.8333, 0.3361], ["H", 1.0, 0.3333, 0.3361], ["Ga", 0.0033, 0.5025, 0.0003], ["Ga", 0.1702, 0.8336, 0.9977], ["Ga", 0.0051, 0.0046, 0.9992], ["Ga", 0.1694, 0.3362, 0.0039], ["Ga", 0.3397, 0.6687, 0.0001], ["Ga", 0.3374, 0.1613, 0.0028], ["Ga", 0.5041, 0.5035, 0.0013], ["Ga", 0.6695, 0.8387, 0.998], ["Ga", 0.4986, 0.9969, 0.9974], ["Ga", 0.6701, 0.3368, 1.0], ["Ga", 0.839, 0.673, 0.9993], ["Ga", 0.839, 0.1707, 0.0015], ["N", 0.169, 0.6678, 0.0128], ["N", 0.3351, 0.9952, 0.0142], ["N", 0.1718, 0.1688, 0.014], ["N", 0.3364, 0.5019, 0.0146], ["N", 0.5042, 0.837, 0.0135], ["N", 0.5024, 0.3325, 0.0144], ["N", 0.6711, 0.6729, 0.013], ["N", 0.8378, 0.0041, 0.0132], ["N", 0.6685, 0.1658, 0.012], ["N", 0.8381, 0.504, 0.0133], ["N", 0.0065, 0.8379, 0.0129], ["N", 0.0016, 0.3363, 0.0145], ["Ga", 0.1673, 0.6676, 0.0539], ["Ga", 0.3335, 0.9981, 0.0546], ["Ga", 0.1668, 0.1658, 0.055], ["Ga", 0.3346, 0.5013, 0.0552], ["Ga", 0.5011, 0.8345, 0.054], ["Ga", 0.5005, 0.3333, 0.0549], ["Ga", 0.6679, 0.6684, 0.054], ["Ga", 0.8335, 0.9997, 0.0542], ["Ga", 0.6658, 0.1657, 0.0538], ["Ga", 0.834, 0.5009, 0.0543], ["Ga", 0.0014, 0.8338, 0.0538], ["Ga", 0.9995, 0.3339, 0.0554], ["N", 0.0, 0.5, 0.068], ["N", 0.1667, 0.8333, 0.068], ["N", 0.0, 0.0, 0.068], ["N", 0.1667, 0.3333, 0.068], ["N", 0.3333, 0.6667, 0.068], ["N", 0.3333, 0.1667, 0.068], ["N", 0.5, 0.5, 0.068], ["N", 0.6667, 0.8333, 0.068], ["N", 0.5, 0.0, 0.068], ["N", 0.6667, 0.3333, 0.068], ["N", 0.8333, 0.6667, 0.068], ["N", 0.8333, 0.1667, 0.068], ["Ga", 0.0, 0.5, 0.109], ["Ga", 0.1667, 0.8333, 0.109], ["Ga", 0.0, 0.0, 0.109], ["Ga", 0.1667, 0.3333, 0.109], ["Ga", 0.3333, 0.6667, 0.109], ["Ga", 0.3333, 0.1667, 0.109], ["Ga", 0.5, 0.5, 0.109], ["Ga", 0.6667, 0.8333, 0.109], ["Ga", 0.5, 0.0, 0.109], ["Ga", 0.6667, 0.3333, 0.109], ["Ga", 0.8333, 0.6667, 0.109], ["Ga", 0.8333, 0.1667, 0.109], ["N", 0.1667, 0.6667, 0.1225], ["N", 0.3333, 1.0, 0.1225], ["N", 0.1667, 0.1667, 0.1225], ["N", 0.3333, 0.5, 0.1225], ["N", 0.5, 0.8333, 0.1225], ["N", 0.5, 0.3333, 0.1225], ["N", 0.6667, 0.6667, 0.1225], ["N", 0.8333, 1.0, 0.1225], ["N", 0.6667, 0.1667, 0.1225], ["N", 0.8333, 0.5, 0.1225], ["N", 0.0, 0.8333, 0.1225], ["N", 1.0, 0.3333, 0.1225], ["Ga", 0.1667, 0.6667, 0.1636], ["Ga", 0.3333, 1.0, 0.1636], ["Ga", 0.1667, 0.1667, 0.1636], ["Ga", 0.3333, 0.5, 0.1636], ["Ga", 0.5, 0.8333, 0.1636], ["Ga", 0.5, 0.3333, 0.1636], ["Ga", 0.6667, 0.6667, 0.1636], ["Ga", 0.8333, 1.0, 0.1636], ["Ga", 0.6667, 0.1667, 0.1636], ["Ga", 0.8333, 0.5, 0.1636], ["Ga", 0.0, 0.8333, 0.1636], ["Ga", 1.0, 0.3333, 0.1636], ["N", 0.0, 0.5, 0.177], ["N", 0.1667, 0.8333, 0.177], ["N", 0.0, 0.0, 0.177], ["N", 0.1667, 0.3333, 0.177], ["N", 0.3333, 0.6667, 0.177], ["N", 0.3333, 0.1667, 0.177], ["N", 0.5, 0.5, 0.177], ["N", 0.6667, 0.8333, 0.177], ["N", 0.5, 0.0, 0.177], ["N", 0.6667, 0.3333, 0.177], ["N", 0.8333, 0.6667, 0.177], ["N", 0.8333, 0.1667, 0.177], ["Ga", 0.0, 0.5, 0.2181], ["Ga", 0.1667, 0.8333, 0.2181], ["Ga", 0.0, 0.0, 0.2181], ["Ga", 0.1667, 0.3333, 0.2181], ["Ga", 0.3333, 0.6667, 0.2181], ["Ga", 0.3333, 0.1667, 0.2181], ["Ga", 0.5, 0.5, 0.2181], ["Ga", 0.6667, 0.8333, 0.2181], ["Ga", 0.5, 0.0, 0.2181], ["Ga", 0.6667, 0.3333, 0.2181], ["Ga", 0.8333, 0.6667, 0.2181], ["Ga", 0.8333, 0.1667, 0.2181], ["N", 0.1667, 0.6667, 0.2315], ["N", 0.3333, 1.0, 0.2315], ["N", 0.1667, 0.1667, 0.2315], ["N", 0.3333, 0.5, 0.2315], ["N", 0.5, 0.8333, 0.2315], ["N", 0.5, 0.3333, 0.2315], ["N", 0.6667, 0.6667, 0.2315], ["N", 0.8333, 1.0, 0.2315], ["N", 0.6667, 0.1667, 0.2315], ["N", 0.8333, 0.5, 0.2315], ["N", 0.0, 0.8333, 0.2315], ["N", 1.0, 0.3333, 0.2315], ["H", 0.3333, 1.0, 0.2529], ["H", 0.1667, 0.1667, 0.2529], ["H", 0.3333, 0.5, 0.2529], ["H", 0.5, 0.8333, 0.2529], ["H", 0.6667, 0.6667, 0.2529], ["H", 0.6667, 0.1667, 0.2529], ["H", 0.8333, 0.5, 0.2529], ["H", 0.0, 0.8333, 0.2529], ["H", 1.0, 0.3333, 0.2529], ["O", 0.8541, 0.7867, 0.6747], ["O", 0.1554, 0.2307, 0.8735], ["Si", 0.8612, 0.3376, 0.8439], ["Mg", 0.2786, 0.7597, 0.7083], ["O", 0.6641, 0.1859, 0.9052], ["Mg", 0.9743, 0.8134, 0.6415], ["O", 0.4982, 0.4797, 0.9637], ["Mg", 0.7507, 0.6203, 0.6966], ["O", 0.2642, 0.3711, 0.6794], ["Si", 0.649, 0.2776, 0.6861], ["Mg", 0.4321, 0.7723, 0.8153], ["O", 0.9907, 0.9977, 0.6253], ["Mg", 0.1735, 0.9575, 0.7371], ["Si", 0.8576, 0.0157, 0.6365], ["O", 0.0022, 0.0738, 0.8331], ["O", 0.5864, 0.6492, 0.7007], ["O", 0.4639, 0.1001, 0.8373], ["Mg", 0.5668, 0.5605, 0.7923], ["O", 0.3811, 0.4724, 0.7763], ["O", 0.0714, 0.3618, 0.9156], ["O", 0.6124, 0.2901, 0.7765], ["O", 0.8153, 0.4484, 0.8566], ["O", 0.3519, 0.6758, 0.9623], ["N", 0.2292, 0.6787, 0.7983], ["Mg", 0.8459, 0.0181, 0.9434], ["Mg", 0.499, 0.8316, 0.9416], ["Mg", 0.858, 0.8948, 0.8857], ["Mg", 0.6987, 0.3618, 0.8889], ["Mg", 0.949, 0.4544, 0.7058], ["Mg", 0.4698, 0.457, 0.6849], ["O", 0.8186, 0.6426, 0.627], ["Mg", 0.1939, 0.1182, 0.9025], ["Mg", 0.9338, 0.9513, 0.7561], ["Mg", 0.816, 0.4719, 0.6426], ["O", 0.2775, 0.2287, 0.8216], ["Mg", 0.4772, 0.2901, 0.8336], ["N", 0.241, 0.7905, 0.8642], ["Mg", 0.6636, 0.8516, 0.7104], ["Mg", 0.4624, 0.0859, 0.8819], ["Mg", 0.7991, 0.607, 0.8401], ["N", 0.5481, 0.9509, 0.7895], ["N", 0.8248, 0.0443, 0.9018], ["N", 0.3431, 0.9331, 0.7378], ["N", 0.5127, 0.1448, 0.6684], ["O", 0.0795, 0.3059, 0.7814], ["Mg", 0.151, 0.871, 0.8878], ["Mg", 0.0504, 0.6909, 0.7922], ["O", 0.4532, 0.5139, 0.881], ["O", 0.9694, 0.7797, 0.7559], ["N", 0.4972, 0.4924, 0.6352], ["Mg", 0.1993, 0.4732, 0.7038], ["Mg", 0.9796, 0.233, 0.8813], ["N", 0.4832, 0.0061, 0.957], ["Mg", 0.1749, 0.6041, 0.8406], ["Mg", 0.3924, 0.0613, 0.7036], ["Mg", 0.5048, 0.3027, 0.6403], ["O", 0.5206, 0.9714, 0.6293], ["O", 0.0189, 0.9098, 0.9059], ["Si", 0.6527, 0.8789, 0.7819], ["O", 0.0383, 0.4883, 0.9605], ["Mg", 0.3287, 0.3159, 0.9544], ["Si", 0.3299, 0.0016, 0.9477], ["Mg", 0.2187, 0.5084, 0.7747], ["Mg", 0.2808, 0.997, 0.6527], ["O", 0.4007, 0.6866, 0.8523], ["Mg", 0.9566, 0.3154, 0.6434], ["O", 0.6365, 0.4717, 0.9098], ["O", 0.6406, 0.9838, 0.6831], ["O", 0.7194, 0.864, 0.629], ["Si", 0.8467, 0.6145, 0.7519], ["Si", 0.1592, 0.1451, 0.8456], ["Mg", 0.4689, 0.5826, 0.7386], ["Mg", 0.6272, 0.102, 0.8216], ["O", 0.8361, 0.1392, 0.6234], ["O", 0.882, 0.516, 0.7739], ["N", 0.774, 0.171, 0.8577], ["O", 0.3142, 0.0264, 0.913], ["N", 0.8278, 0.9774, 0.7869], ["N", 0.1509, 0.8267, 0.6316], ["Mg", 0.9535, 0.2091, 0.7494], ["O", 0.1335, 0.317, 0.628], ["Mg", 0.558, 0.0978, 0.7548], ["Mg", 0.2758, 0.9407, 0.8352], ["N", 0.19, 0.0474, 0.6926], ["Si", 0.4814, 0.4002, 0.8958], ["Mg", 0.5661, 0.3673, 0.7426], ["O", 0.9964, 0.0057, 0.9611], ["Mg", 0.6756, 0.5104, 0.949], ["O", 0.8429, 0.676, 0.9609], ["N", 0.8143, 0.317, 0.678], ["O", 0.9319, 0.0897, 0.6666], ["Mg", 0.1692, 0.6679, 0.6473], ["Mg", 0.1967, 0.6679, 0.9436], ["Mg", 0.6749, 0.6795, 0.644], ["O", 0.3105, 0.1635, 0.6295], ["O", 0.4175, 0.3807, 0.7246], ["O", 0.9933, 0.4947, 0.6285], ["O", 0.5971, 0.4976, 0.8279], ["O", 0.9569, 0.7499, 0.8178], ["O", 0.5944, 0.7434, 0.8056], ["O", 0.6688, 0.3231, 0.6235], ["O", 0.6734, 0.879, 0.9604], ["O", 0.2999, 0.6175, 0.7355], ["Mg", 0.6681, 0.1826, 0.9463], ["Mg", 0.3095, 0.4781, 0.6415], ["O", 0.5937, 0.7967, 0.751], ["Mg", 0.5622, 0.6411, 0.8501], ["O", 0.3233, 0.1378, 0.9629], ["O", 0.1578, 0.3274, 0.9641], ["Si", 0.0331, 0.345, 0.9489], ["O", 0.8633, 0.0029, 0.7218], ["Mg", 0.2352, 0.2666, 0.7819], ["N", 0.5284, 0.9312, 0.8858], ["Si", 0.6982, 0.0688, 0.8875], ["Si", 0.5236, 0.9944, 0.6627], ["O", 0.0295, 0.4055, 0.8511], ["O", 0.0217, 0.3173, 0.7156], ["O", 0.5849, 0.2293, 0.7193], ["O", 0.4917, 0.284, 0.8759], ["O", 0.1317, 0.5939, 0.6879], ["O", 0.768, 0.7629, 0.8557], ["Si", 0.3786, 0.7793, 0.8782], ["O", 0.3373, 0.3172, 0.9149], ["Mg", 0.8741, 0.8767, 0.8208], ["O", 0.8553, 0.5611, 0.7208], ["O", 0.3193, 0.6755, 0.9067], ["O", 0.7948, 0.2427, 0.7542], ["Si", 0.7799, 0.3362, 0.7789], ["O", 0.1927, 0.0276, 0.8595], ["O", 0.8753, 0.2093, 0.9586], ["O", 0.6848, 0.5726, 0.7578], ["Mg", 0.9992, 0.8445, 0.9456], ["Mg", 0.3657, 0.8023, 0.7633], ["Mg", 0.8395, 0.1511, 0.6948], ["Mg", 0.9738, 0.9685, 0.692], ["Mg", 0.2755, 0.4699, 0.9007], ["O", 0.6852, 0.3479, 0.962], ["O", 0.1397, 0.1076, 0.7523], ["O", 0.6386, 0.4244, 0.6794], ["N", 0.1826, 0.8438, 0.9566], ["Mg", 0.9318, 0.1731, 0.8077], ["N", 0.8188, 0.2917, 0.8097], ["Mg", 0.1638, 0.1846, 0.6513], ["O", 0.3666, 0.8831, 0.6761], ["O", 0.3113, 0.6422, 0.6292], ["Mg", 0.2307, 0.2274, 0.7142]]}, "structure_after_r2scan": {"lattice_angstrom": [[9.567, 5.524, 0.0], [-9.567, 5.524, 0.0], [0.0, 0.0, 47.636]], "sites_fractional": [["Ga", 0.0002, 0.5025, 0.5887], ["Ga", 0.1649, 0.8313, 0.5927], ["Ga", 0.9998, 0.9966, 0.5852], ["Ga", 0.1586, 0.329, 0.5887], ["Ga", 0.3296, 0.6639, 0.5908], ["Ga", 0.327, 0.163, 0.5897], ["Ga", 0.4965, 0.4964, 0.594], ["Ga", 0.6671, 0.8346, 0.5881], ["Ga", 0.5006, 0.9964, 0.5913], ["Ga", 0.6644, 0.3295, 0.586], ["Ga", 0.8289, 0.6595, 0.5879], ["Ga", 0.8287, 0.1639, 0.5846], ["N", 0.1666, 0.6676, 0.5758], ["N", 0.3339, 0.9986, 0.5773], ["N", 0.1641, 0.1655, 0.575], ["N", 0.3305, 0.4958, 0.577], ["N", 0.4985, 0.83, 0.5765], ["N", 0.494, 0.3316, 0.5762], ["N", 0.6617, 0.6639, 0.5769], ["N", 0.8322, 0.9971, 0.5738], ["N", 0.6608, 0.1595, 0.5743], ["N", 0.8333, 0.4981, 0.5742], ["N", 0.9971, 0.8285, 0.5753], ["N", 0.9962, 0.3335, 0.5748], ["Ga", 0.1671, 0.6675, 0.5352], ["Ga", 0.3335, 0.9995, 0.5358], ["Ga", 0.1675, 0.1676, 0.5341], ["Ga", 0.3341, 0.5001, 0.5357], ["Ga", 0.4991, 0.8328, 0.5352], ["Ga", 0.4981, 0.3338, 0.5352], ["Ga", 0.665, 0.6654, 0.5352], ["Ga", 0.8328, 0.9989, 0.5332], ["Ga", 0.6645, 0.165, 0.5338], ["Ga", 0.8342, 0.5002, 0.5339], ["Ga", 0.0004, 0.8317, 0.5345], ["Ga", 0.0006, 0.3348, 0.534], ["N", 0.0, 0.5, 0.521], ["N", 0.1667, 0.8333, 0.521], ["N", 0.0, 0.0, 0.521], ["N", 0.1667, 0.3333, 0.521], ["N", 0.3333, 0.6667, 0.521], ["N", 0.3333, 0.1667, 0.521], ["N", 0.5, 0.5, 0.521], ["N", 0.6667, 0.8333, 0.521], ["N", 0.5, 0.0, 0.521], ["N", 0.6667, 0.3333, 0.521], ["N", 0.8333, 0.6667, 0.521], ["N", 0.8333, 0.1667, 0.521], ["Ga", 0.0, 0.5, 0.48], ["Ga", 0.1667, 0.8333, 0.48], ["Ga", 0.0, 0.0, 0.48], ["Ga", 0.1667, 0.3333, 0.48], ["Ga", 0.3333, 0.6667, 0.48], ["Ga", 0.3333, 0.1667, 0.48], ["Ga", 0.5, 0.5, 0.48], ["Ga", 0.6667, 0.8333, 0.48], ["Ga", 0.5, 0.0, 0.48], ["Ga", 0.6667, 0.3333, 0.48], ["Ga", 0.8333, 0.6667, 0.48], ["Ga", 0.8333, 0.1667, 0.48], ["N", 0.1667, 0.6667, 0.4665], ["N", 0.3333, 1.0, 0.4665], ["N", 0.1667, 0.1667, 0.4665], ["N", 0.3333, 0.5, 0.4665], ["N", 0.5, 0.8333, 0.4665], ["N", 0.5, 0.3333, 0.4665], ["N", 0.6667, 0.6667, 0.4665], ["N", 0.8333, 1.0, 0.4665], ["N", 0.6667, 0.1667, 0.4665], ["N", 0.8333, 0.5, 0.4665], ["N", 0.0, 0.8333, 0.4665], ["N", 1.0, 0.3333, 0.4665], ["Ga", 0.1667, 0.6667, 0.4254], ["Ga", 0.3333, 1.0, 0.4254], ["Ga", 0.1667, 0.1667, 0.4254], ["Ga", 0.3333, 0.5, 0.4254], ["Ga", 0.5, 0.8333, 0.4254], ["Ga", 0.5, 0.3333, 0.4254], ["Ga", 0.6667, 0.6667, 0.4254], ["Ga", 0.8333, 1.0, 0.4254], ["Ga", 0.6667, 0.1667, 0.4254], ["Ga", 0.8333, 0.5, 0.4254], ["Ga", 0.0, 0.8333, 0.4254], ["Ga", 1.0, 0.3333, 0.4254], ["N", 0.0, 0.5, 0.412], ["N", 0.1667, 0.8333, 0.412], ["N", 0.0, 0.0, 0.412], ["N", 0.1667, 0.3333, 0.412], ["N", 0.3333, 0.6667, 0.412], ["N", 0.3333, 0.1667, 0.412], ["N", 0.5, 0.5, 0.412], ["N", 0.6667, 0.8333, 0.412], ["N", 0.5, 0.0, 0.412], ["N", 0.6667, 0.3333, 0.412], ["N", 0.8333, 0.6667, 0.412], ["N", 0.8333, 0.1667, 0.412], ["Ga", 0.0, 0.5, 0.3709], ["Ga", 0.1667, 0.8333, 0.3709], ["Ga", 0.0, 0.0, 0.3709], ["Ga", 0.1667, 0.3333, 0.3709], ["Ga", 0.3333, 0.6667, 0.3709], ["Ga", 0.3333, 0.1667, 0.3709], ["Ga", 0.5, 0.5, 0.3709], ["Ga", 0.6667, 0.8333, 0.3709], ["Ga", 0.5, 0.0, 0.3709], ["Ga", 0.6667, 0.3333, 0.3709], ["Ga", 0.8333, 0.6667, 0.3709], ["Ga", 0.8333, 0.1667, 0.3709], ["N", 0.1667, 0.6667, 0.3575], ["N", 0.3333, 1.0, 0.3575], ["N", 0.1667, 0.1667, 0.3575], ["N", 0.3333, 0.5, 0.3575], ["N", 0.5, 0.8333, 0.3575], ["N", 0.5, 0.3333, 0.3575], ["N", 0.6667, 0.6667, 0.3575], ["N", 0.8333, 1.0, 0.3575], ["N", 0.6667, 0.1667, 0.3575], ["N", 0.8333, 0.5, 0.3575], ["N", 0.0, 0.8333, 0.3575], ["N", 1.0, 0.3333, 0.3575], ["H", 0.3333, 1.0, 0.3361], ["H", 0.1667, 0.1667, 0.3361], ["H", 0.3333, 0.5, 0.3361], ["H", 0.5, 0.8333, 0.3361], ["H", 0.6667, 0.6667, 0.3361], ["H", 0.6667, 0.1667, 0.3361], ["H", 0.8333, 0.5, 0.3361], ["H", 0.0, 0.8333, 0.3361], ["H", 1.0, 0.3333, 0.3361], ["Ga", 0.0031, 0.5032, 0.0002], ["Ga", 0.1696, 0.8337, 0.9976], ["Ga", 0.0044, 0.0052, 0.9993], ["Ga", 0.1685, 0.3368, 0.0038], ["Ga", 0.3397, 0.67, 0.9997], ["Ga", 0.3367, 0.1621, 0.0027], ["Ga", 0.5035, 0.504, 0.0013], ["Ga", 0.6689, 0.8395, 0.9981], ["Ga", 0.4972, 0.9976, 0.9975], ["Ga", 0.6698, 0.3377, 0.9998], ["Ga", 0.838, 0.6731, 0.9993], ["Ga", 0.8383, 0.1711, 0.0015], ["N", 0.1689, 0.6682, 0.0127], ["N", 0.334, 0.9959, 0.0141], ["N", 0.1712, 0.1696, 0.0139], ["N", 0.3358, 0.5028, 0.0144], ["N", 0.5038, 0.8379, 0.0135], ["N", 0.502, 0.3329, 0.0143], ["N", 0.6707, 0.6735, 0.013], ["N", 0.8375, 0.0049, 0.0132], ["N", 0.6681, 0.1667, 0.0119], ["N", 0.8381, 0.5047, 0.0132], ["N", 0.0058, 0.8383, 0.0128], ["N", 0.0011, 0.3369, 0.0144], ["Ga", 0.1673, 0.6676, 0.0539], ["Ga", 0.3333, 0.9982, 0.0546], ["Ga", 0.1668, 0.166, 0.0549], ["Ga", 0.3345, 0.5015, 0.055], ["Ga", 0.5009, 0.8345, 0.054], ["Ga", 0.5005, 0.3334, 0.0548], ["Ga", 0.6678, 0.6685, 0.054], ["Ga", 0.8334, 0.9998, 0.0542], ["Ga", 0.6657, 0.1658, 0.0538], ["Ga", 0.8341, 0.501, 0.0542], ["Ga", 0.0013, 0.8339, 0.0538], ["Ga", 0.9995, 0.3341, 0.0554], ["N", 0.0, 0.5, 0.068], ["N", 0.1667, 0.8333, 0.068], ["N", 0.0, 0.0, 0.068], ["N", 0.1667, 0.3333, 0.068], ["N", 0.3333, 0.6667, 0.068], ["N", 0.3333, 0.1667, 0.068], ["N", 0.5, 0.5, 0.068], ["N", 0.6667, 0.8333, 0.068], ["N", 0.5, 0.0, 0.068], ["N", 0.6667, 0.3333, 0.068], ["N", 0.8333, 0.6667, 0.068], ["N", 0.8333, 0.1667, 0.068], ["Ga", 0.0, 0.5, 0.109], ["Ga", 0.1667, 0.8333, 0.109], ["Ga", 0.0, 0.0, 0.109], ["Ga", 0.1667, 0.3333, 0.109], ["Ga", 0.3333, 0.6667, 0.109], ["Ga", 0.3333, 0.1667, 0.109], ["Ga", 0.5, 0.5, 0.109], ["Ga", 0.6667, 0.8333, 0.109], ["Ga", 0.5, 0.0, 0.109], ["Ga", 0.6667, 0.3333, 0.109], ["Ga", 0.8333, 0.6667, 0.109], ["Ga", 0.8333, 0.1667, 0.109], ["N", 0.1667, 0.6667, 0.1225], ["N", 0.3333, 1.0, 0.1225], ["N", 0.1667, 0.1667, 0.1225], ["N", 0.3333, 0.5, 0.1225], ["N", 0.5, 0.8333, 0.1225], ["N", 0.5, 0.3333, 0.1225], ["N", 0.6667, 0.6667, 0.1225], ["N", 0.8333, 1.0, 0.1225], ["N", 0.6667, 0.1667, 0.1225], ["N", 0.8333, 0.5, 0.1225], ["N", 0.0, 0.8333, 0.1225], ["N", 1.0, 0.3333, 0.1225], ["Ga", 0.1667, 0.6667, 0.1636], ["Ga", 0.3333, 1.0, 0.1636], ["Ga", 0.1667, 0.1667, 0.1636], ["Ga", 0.3333, 0.5, 0.1636], ["Ga", 0.5, 0.8333, 0.1636], ["Ga", 0.5, 0.3333, 0.1636], ["Ga", 0.6667, 0.6667, 0.1636], ["Ga", 0.8333, 1.0, 0.1636], ["Ga", 0.6667, 0.1667, 0.1636], ["Ga", 0.8333, 0.5, 0.1636], ["Ga", 0.0, 0.8333, 0.1636], ["Ga", 1.0, 0.3333, 0.1636], ["N", 0.0, 0.5, 0.177], ["N", 0.1667, 0.8333, 0.177], ["N", 0.0, 0.0, 0.177], ["N", 0.1667, 0.3333, 0.177], ["N", 0.3333, 0.6667, 0.177], ["N", 0.3333, 0.1667, 0.177], ["N", 0.5, 0.5, 0.177], ["N", 0.6667, 0.8333, 0.177], ["N", 0.5, 0.0, 0.177], ["N", 0.6667, 0.3333, 0.177], ["N", 0.8333, 0.6667, 0.177], ["N", 0.8333, 0.1667, 0.177], ["Ga", 0.0, 0.5, 0.2181], ["Ga", 0.1667, 0.8333, 0.2181], ["Ga", 0.0, 0.0, 0.2181], ["Ga", 0.1667, 0.3333, 0.2181], ["Ga", 0.3333, 0.6667, 0.2181], ["Ga", 0.3333, 0.1667, 0.2181], ["Ga", 0.5, 0.5, 0.2181], ["Ga", 0.6667, 0.8333, 0.2181], ["Ga", 0.5, 0.0, 0.2181], ["Ga", 0.6667, 0.3333, 0.2181], ["Ga", 0.8333, 0.6667, 0.2181], ["Ga", 0.8333, 0.1667, 0.2181], ["N", 0.1667, 0.6667, 0.2315], ["N", 0.3333, 1.0, 0.2315], ["N", 0.1667, 0.1667, 0.2315], ["N", 0.3333, 0.5, 0.2315], ["N", 0.5, 0.8333, 0.2315], ["N", 0.5, 0.3333, 0.2315], ["N", 0.6667, 0.6667, 0.2315], ["N", 0.8333, 1.0, 0.2315], ["N", 0.6667, 0.1667, 0.2315], ["N", 0.8333, 0.5, 0.2315], ["N", 0.0, 0.8333, 0.2315], ["N", 1.0, 0.3333, 0.2315], ["H", 0.3333, 1.0, 0.2529], ["H", 0.1667, 0.1667, 0.2529], ["H", 0.3333, 0.5, 0.2529], ["H", 0.5, 0.8333, 0.2529], ["H", 0.6667, 0.6667, 0.2529], ["H", 0.6667, 0.1667, 0.2529], ["H", 0.8333, 0.5, 0.2529], ["H", 0.0, 0.8333, 0.2529], ["H", 1.0, 0.3333, 0.2529], ["O", 0.852, 0.7889, 0.675], ["O", 0.1524, 0.2362, 0.8736], ["Si", 0.8548, 0.3344, 0.8442], ["Mg", 0.2807, 0.7603, 0.7079], ["O", 0.6585, 0.1831, 0.9055], ["Mg", 0.974, 0.8157, 0.6419], ["O", 0.4967, 0.4808, 0.9637], ["Mg", 0.747, 0.6222, 0.6969], ["O", 0.2607, 0.3713, 0.6792], ["Si", 0.647, 0.2801, 0.6859], ["Mg", 0.4247, 0.772, 0.8154], ["O", 0.9903, 0.0005, 0.6255], ["Mg", 0.1713, 0.9537, 0.7367], ["Si", 0.8569, 0.0179, 0.6365], ["O", 0.0002, 0.0759, 0.8331], ["O", 0.5831, 0.6515, 0.7006], ["O", 0.4589, 0.0981, 0.8376], ["Mg", 0.5617, 0.5568, 0.7921], ["O", 0.3765, 0.4674, 0.7758], ["O", 0.0627, 0.3561, 0.9155], ["O", 0.606, 0.288, 0.7766], ["O", 0.8089, 0.4456, 0.8569], ["O", 0.3526, 0.6811, 0.962], ["N", 0.2234, 0.6752, 0.7979], ["Mg", 0.8444, 0.0191, 0.9436], ["Mg", 0.4998, 0.8379, 0.9417], ["Mg", 0.8496, 0.889, 0.8864], ["Mg", 0.6934, 0.3595, 0.8894], ["Mg", 0.9484, 0.4597, 0.7046], ["Mg", 0.467, 0.4593, 0.6846], ["O", 0.8186, 0.6452, 0.627], ["Mg", 0.1888, 0.1177, 0.9028], ["Mg", 0.9328, 0.9513, 0.757], ["Mg", 0.8153, 0.4734, 0.6426], ["O", 0.2745, 0.2291, 0.8219], ["Mg", 0.4744, 0.2896, 0.8339], ["N", 0.2374, 0.7928, 0.864], ["Mg", 0.6614, 0.8546, 0.7109], ["Mg", 0.4567, 0.0829, 0.8824], ["Mg", 0.7943, 0.6054, 0.8405], ["N", 0.543, 0.9484, 0.7896], ["N", 0.8184, 0.0404, 0.9019], ["N", 0.343, 0.9322, 0.7374], ["N", 0.5113, 0.147, 0.668], ["O", 0.0737, 0.301, 0.7806], ["Mg", 0.1468, 0.8702, 0.8884], ["Mg", 0.0456, 0.689, 0.7921], ["O", 0.4467, 0.5095, 0.8795], ["O", 0.9673, 0.7763, 0.7562], ["N", 0.4963, 0.4949, 0.6349], ["Mg", 0.1947, 0.4715, 0.7039], ["Mg", 0.9703, 0.2292, 0.8814], ["N", 0.4807, 0.0084, 0.9571], ["Mg", 0.1677, 0.6043, 0.8407], ["Mg", 0.3927, 0.0622, 0.7035], ["Mg", 0.5045, 0.3071, 0.6402], ["O", 0.5227, 0.9745, 0.6291], ["O", 0.0129, 0.9077, 0.9061], ["Si", 0.6467, 0.8748, 0.7823], ["O", 0.0368, 0.4886, 0.9602], ["Mg", 0.3269, 0.318, 0.9542], ["Si", 0.3271, 0.0027, 0.9478], ["Mg", 0.2149, 0.5052, 0.7747], ["Mg", 0.2805, 0.0004, 0.6527], ["O", 0.3945, 0.6856, 0.8522], ["Mg", 0.9579, 0.3188, 0.6434], ["O", 0.6323, 0.4737, 0.9095], ["O", 0.6394, 0.9874, 0.6833], ["O", 0.7199, 0.8663, 0.6288], ["Si", 0.8438, 0.6118, 0.7516], ["Si", 0.1561, 0.1481, 0.8461], ["Mg", 0.4661, 0.5826, 0.7385], ["Mg", 0.6218, 0.0994, 0.8219], ["O", 0.8381, 0.1425, 0.6233], ["O", 0.8767, 0.5109, 0.7732], ["N", 0.7667, 0.1677, 0.858], ["O", 0.3094, 0.0264, 0.9132], ["N", 0.8219, 0.9714, 0.7876], ["N", 0.151, 0.8301, 0.6314], ["Mg", 0.9458, 0.2079, 0.7487], ["O", 0.1333, 0.3189, 0.6277], ["Mg", 0.5558, 0.0943, 0.7552], ["Mg", 0.2693, 0.9425, 0.8355], ["N", 0.1874, 0.0469, 0.6923], ["Si", 0.4771, 0.4, 0.8955], ["Mg", 0.5598, 0.3643, 0.7428], ["O", 0.995, 0.0064, 0.9611], ["Mg", 0.673, 0.5109, 0.9488], ["O", 0.8406, 0.676, 0.9608], ["N", 0.8122, 0.3206, 0.6771], ["O", 0.9286, 0.0905, 0.6669], ["Mg", 0.1697, 0.6715, 0.647], ["Mg", 0.1959, 0.6669, 0.9429], ["Mg", 0.6741, 0.6815, 0.644], ["O", 0.3104, 0.167, 0.6293], ["O", 0.4159, 0.3814, 0.724], ["O", 0.9925, 0.4965, 0.6281], ["O", 0.5944, 0.496, 0.8276], ["O", 0.9551, 0.7485, 0.8184], ["O", 0.5824, 0.7366, 0.8054], ["O", 0.6676, 0.3272, 0.6232], ["O", 0.6723, 0.881, 0.9607], ["O", 0.2963, 0.615, 0.7354], ["Mg", 0.6657, 0.1831, 0.9465], ["Mg", 0.3085, 0.4804, 0.6412], ["O", 0.5897, 0.7961, 0.7509], ["Mg", 0.5566, 0.6403, 0.8492], ["O", 0.3207, 0.1388, 0.9628], ["O", 0.1552, 0.3277, 0.9639], ["Si", 0.0299, 0.3444, 0.9489], ["O", 0.8627, 0.0067, 0.7226], ["Mg", 0.2303, 0.263, 0.782], ["N", 0.5206, 0.9261, 0.8872], ["Si", 0.691, 0.0647, 0.8879], ["Si", 0.5227, 0.997, 0.6624], ["O", 0.0235, 0.4045, 0.8513], ["O", 0.014, 0.3195, 0.7153], ["O", 0.5843, 0.232, 0.719], ["O", 0.4879, 0.2826, 0.8761], ["O", 0.1324, 0.5955, 0.6873], ["O", 0.763, 0.7619, 0.8555], ["Si", 0.3709, 0.7753, 0.8784], ["O", 0.334, 0.3171, 0.9147], ["Mg", 0.8729, 0.8766, 0.8214], ["O", 0.8556, 0.5641, 0.7202], ["O", 0.3043, 0.6643, 0.9055], ["O", 0.7843, 0.2337, 0.755], ["Si", 0.7726, 0.3316, 0.7792], ["O", 0.1887, 0.031, 0.8604], ["O", 0.8732, 0.2094, 0.9588], ["O", 0.682, 0.5713, 0.7571], ["Mg", 0.9969, 0.8447, 0.9459], ["Mg", 0.361, 0.8001, 0.7634], ["Mg", 0.8357, 0.1546, 0.6944], ["Mg", 0.971, 0.971, 0.6924], ["Mg", 0.2628, 0.4593, 0.8979], ["O", 0.684, 0.3493, 0.9618], ["O", 0.1409, 0.1037, 0.7528], ["O", 0.6356, 0.4264, 0.6792], ["N", 0.1807, 0.844, 0.9564], ["Mg", 0.9258, 0.1699, 0.8072], ["N", 0.8136, 0.2896, 0.8099], ["Mg", 0.1634, 0.1868, 0.6511], ["O", 0.3661, 0.8851, 0.6758], ["O", 0.3095, 0.6434, 0.6287], ["Mg", 0.2316, 0.2254, 0.7144]]}, "definitions": "The barrier for holes is the channel's valence edge less the insulator's, and that for electrons is the insulator's conduction edge less the channel's. By our own rule, the glass's valence edge passes over one filled level for every 20 anions, which in oxides usually puts it 0.2 to 0.7 eV under the highest, and with nitrogen can put it further. Its conduction edge passes over up to as many empty levels that are spread over fewer than ten atoms.", "run_times": ["r²SCAN and HSE06 on the channel's crystal (4 atoms): 11 s on 16 vCPUs (Intel Xeon).", "melt, quench and vibrations of the glass with PET-MAD, 6 runs (134 atoms): 1,095 to 1,670 s each on 4 vCPUs (Intel Xeon).", "r²SCAN relaxation of the glass in the DFT code, 6 runs (134 atoms): 159 to 777 s each on 16 vCPUs (AMD EPYC, Intel Xeon).", "levels of the glass in the DFT code, once with HSE06 and twice with dielectric-dependent PBE0, 6 runs (134 atoms): 255 to 763 s each on 16 vCPUs (AMD EPYC, Intel Xeon).", "melt and quench of the insulator on the channel with PET-MAD, 10 runs (314 atoms): 781 to 4,268 s each on 16 vCPUs (AMD EPYC, Intel Xeon).", "r²SCAN relaxation of the stack in the DFT code, 10 runs (404 atoms): 307 to 988 s each on 16 vCPUs (AMD EPYC, Intel Xeon)."]}